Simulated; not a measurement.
{"property": "formation energy and charge levels of a defect in a 2D semiconductor or insulator", "host": "monolayer MoS₂ (2H)", "formula": "MoS2", "defect": "Y on a site of S", "symbol": "Y_S", "series": ["Atoms on a site of S, in monolayer MoS₂, with what is put in changing", "Monolayers with Y on the site of an anion, with the host changing"], "method": "Plane-wave PAW DFT in our DFT code, on a free-standing monolayer that repeats only in its plane, with no symmetry and no vibrations. r²SCAN+rVV10 made 70 rough relaxations in a cell of 48 sites at one k-point, from different sites, remade bonds, random moves and net spins, and from the lowest neutral shapes among 120 relaxations in the learned potential PET-MAD and in another. r²SCAN+rVV10 relaxed the lowest few at each charge in the main cell of 108 sites at Γ, and HSE06, which has no dispersion here, relaxed the lowest few of those, and each charge's shape at the next. r²SCAN+rVV10 also tried HSE06's lowest. rev-vdW-DF2 relaxed only r²SCAN+rVV10's lowest, or failing that HSE06's. Each of these three functionals has its own lattice, which is held. Forces were brought under 0.025 eV/Å. The charges from −2 to +2 were tried. The screened hybrid is a single point on HSE06's structure. It is r²SCAN with a share of exact exchange that follows the sheet's calculated screening, from 6% at short range to 100% at long range. Spin–orbit coupling is only in the values that name it, which are single points with any moment along the normal. Each listed charge's lowest state in the main cell was tested by our DFT code's search for lower electronic states. A charged cell is corrected to a lone defect by our own form of the dielectric-slab correction (after Komsa and others, Phys. Rev. X 4, 031044), with r²SCAN+rVV10's static polarisabilities and the far atoms' potentials.", "lab_check_and_known_error": "This kind missed its lab check for levels, sites and ionisation energies, and passed it for the type of doping. The levels were measured by tunnelling in Mo and W dichalcogenides on substrates, while these sheets are free, and are themselves uncertain by 0.1 to 0.35 eV. With spin–orbit shifts added, HSE06's one-electron levels missed 21 measured depths by 0.30 eV on average (14% of the gap, against a mark of 10%), mostly by being shallower, and ordered 87% of clearly different pairs rightly. Its charge transition levels missed 12 by 0.29 eV (15%), the screened hybrid's by 0.27 (14%), and both ordered only 55% rightly. HSE06 had the measured type of doping in 24 of 26 cases, and the site, shape or spin in 10 of 14, some of them measured on thicker crystals, and two hosts' ionisation energies missed by 3% on average. Before doubtful measurements were set aside those were 25 of 29, 10 of 15 and, for three hosts, 6%. No formation energy was checked against a measurement. In r²SCAN+rVV10, and mostly in Mo and W dichalcogenides, a cell about twice as large moved formation energies and levels by 0.02 eV on average (under 1% of the mean energy or gap), though a shallow carrier's can move by 0.2. In that functional VASP repeated 49 formation energies to 0.02 eV on average (0.7% of their mean size), and 99 levels to under 0.01 eV (0.3% of the gap). In 59 cases from across this kind, a search with three times the starts found an HSE06 state that was over 0.1 eV lower (4% of a typical gap) at 10 of 195 charges, by up to 0.85 eV, though at none in a Mo or W dichalcogenide.", "definitions": "A defect counts as named while its guests stay near their sites and no other atom leaves its own by most of a bond. Other defects of the same atoms, such as swaps, weren't searched in full. Charge transition levels are thermodynamic, between the lowest shapes and spins found at each charge, and include the weakly screened energy of charging a sheet in vacuum. Of the band gaps, only the screened hybrid's and G₀W₀'s have that energy too, so a level just beyond another method's edge (a negative depth) can be inside a free sheet's gap. The screened hybrid's depths can be a few tenths of an eV too large, as its gap is mostly wider than G₀W₀'s and lacks spin–orbit coupling. A substrate or a dielectric would narrow the gap, and make donors and acceptors shallower. A carrier spreads over the cell if its mean weight on the outer half of the atoms is over 60% of that on all. A charge that is only such a carrier isn't counted, and a method that doesn't hold a charge has no value for its levels. A defect that is positive at mid-gap acts as a donor, and one that is negative as an acceptor, while a neutral one may still be a deep trap. There two charges are given where a level lies within 0.1 eV, and a neutral defect's spread carrier counts as given up. The screening length is 2π times the in-plane polarisability. One-electron levels are Kohn–Sham eigenvalues above that method's valence band, aligned by the far atoms with no charge correction. They're among the ten bands on either side of the last filled one, less those that spread over the cell. Without spin or spin–orbit coupling each holds two electrons. HSE06's solid reservoirs have r²SCAN+rVV10's cells, which are scaled to its own minimum unless they hold layers, chains or molecules. In a limit that is rich in one of the host's elements, the monolayer sets the other's, and no further compound is considered. A method in which the monolayer is unstable against its elements has no such limits. Heights count from the bent sheet, and nearest atoms are in Å from the defect's middle, with z along the normal. Moments are Hirshfeld's. A small v is a vacancy.", "notes": ["In HSE06 the level to the charge +2 lies well inside the valence band, and isn't listed.", "At the charge -2, r²SCAN+rVV10 didn't hold a further electron at the defect."], "host_values": {"lattice_constants_Å": {"HSE06": [3.15], "r²SCAN+rVV10": [3.172], "rev-vdW-DF2": [3.17]}, "bonds_in_HSE06_Å": {"Mo–S": [2.39]}, "band_gap_eV": {"HSE06": 2.22, "screened hybrid": 2.75, "r²SCAN+rVV10": 1.77, "rev-vdW-DF2": 1.73, "r²SCAN+rVV10 with spin–orbit coupling": 1.73, "G₀W₀ from r²SCAN, on HSE06's structure": 2.49}, "valence_band_from_the_vacuum_eV": {"HSE06": -6.38, "screened hybrid": -6.66, "r²SCAN+rVV10": -6.16, "rev-vdW-DF2": -6.16, "r²SCAN+rVV10 with spin–orbit coupling": -6.12}, "static_screening_length_in_r²SCAN+rVV10_Å": 42.2, "formation_energy_eV_per_formula_unit": {"HSE06": -2.92, "r²SCAN+rVV10": -2.78, "rev-vdW-DF2": -2.68}}, "formation_energy_when_neutral_eV": {"from hcp Y and α-S": {"HSE06": 1.17, "r²SCAN+rVV10": 1.23, "rev-vdW-DF2": 1.36}, "on the two limits": "They are lower bounds, since a guest's own compounds with the host's elements may form first, which can raise them by several eV.", "Mo-rich, with Y from hcp Y": {"HSE06": -0.29, "r²SCAN+rVV10": -0.15, "rev-vdW-DF2": 0.02}, "S-rich, with Y from hcp Y": {"HSE06": 1.17, "r²SCAN+rVV10": 1.23, "rev-vdW-DF2": 1.36}}, "charge_with_the_Fermi_level_at_mid_gap": {"HSE06": "0", "screened hybrid": "0", "r²SCAN+rVV10": "0", "rev-vdW-DF2": "0"}, "charges_stable_within_the_gap": {"HSE06": [1, 0, -1], "screened hybrid": [1, 0, -1]}, "charge_transition_levels": [{"transition": "(+1/0)", "from_the_vacuum_eV": {"HSE06": -5.72, "screened hybrid": -5.69, "r²SCAN+rVV10": -5.73, "rev-vdW-DF2": -5.83, "r²SCAN+rVV10 with spin–orbit coupling": -5.73}, "above_the_valence_band_eV": {"HSE06": 0.65, "screened hybrid": 0.97, "r²SCAN+rVV10": 0.43, "rev-vdW-DF2": 0.33, "r²SCAN+rVV10 with spin–orbit coupling": 0.4}, "below_the_conduction_band_eV": {"HSE06": 1.57, "screened hybrid": 1.78, "r²SCAN+rVV10": 1.34, "rev-vdW-DF2": 1.4, "r²SCAN+rVV10 with spin–orbit coupling": 1.33}}, {"transition": "(0/-1)", "from_the_vacuum_eV": {"HSE06": -4.66, "screened hybrid": -4.63, "r²SCAN+rVV10": -4.67, "rev-vdW-DF2": -4.77, "r²SCAN+rVV10 with spin–orbit coupling": -4.67}, "above_the_valence_band_eV": {"HSE06": 1.71, "screened hybrid": 2.03, "r²SCAN+rVV10": 1.49, "rev-vdW-DF2": 1.39, "r²SCAN+rVV10 with spin–orbit coupling": 1.46}, "below_the_conduction_band_eV": {"HSE06": 0.51, "screened hybrid": 0.72, "r²SCAN+rVV10": 0.28, "rev-vdW-DF2": 0.34, "r²SCAN+rVV10 with spin–orbit coupling": 0.27}}], "agreement_of_the_methods": "HSE06, r²SCAN+rVV10 and rev-vdW-DF2 agree on the sign of the formation energy from the elements, and span 0.19 eV, or 14% of the largest. HSE06, screened hybrid, r²SCAN+rVV10 and rev-vdW-DF2 agree on its charge at mid-gap. From the vacuum, the 4 functionals' (+1/0) levels span 0.14 eV, or 6% of HSE06's gap. From the vacuum, the 4 functionals' (0/-1) levels span 0.14 eV, or 6% of HSE06's gap.", "states": [{"charge": 1, "method": "HSE06", "net_spin_μB": 2, "structure": "One Y lies 0.73 Å outwards and 0.05 Å sideways from a site of S, with 3 Mo at 2.97 and 3.00 (×2) Å and 6 S at 3.04, 3.06, 3.08, 3.10, 3.12 and 3.14 Å.", "largest_moments_μB": ["Mo 0.46", "Mo 0.46", "Mo 0.45", "Y 0.39"], "Bader_charges_e": ["Y +1.74"], "one_electron_levels_in_the_gap_eV": {"HSE06": ["0.09 (×2): up, filled, 62% on Mo, 26% on S, 12% on Y", "1.35 (×2): down, empty, 55% on Mo, 24% on S, 20% on Y"], "r²SCAN+rVV10 with spin–orbit coupling": ["0.09 (×2): filled", "0.85: empty", "0.88: empty"]}, "charge_correction_eV": 0.93, "nearest_atoms": ["Y 0.00 0.00 2.15", "Mo -1.59 0.88 -0.25", "Mo -0.05 -1.80 -0.25", "Mo 1.51 0.88 -0.26", "S 1.46 -2.61 1.44", "S 1.45 2.59 1.43", "S -1.54 2.59 1.44", "S 2.96 -0.02 1.44", "S -1.56 -2.61 1.43", "S -3.05 -0.02 1.43", "S -0.05 -0.01 -1.81"], "next_states_found": [{"higher_by_eV": {"HSE06": 0.08}, "net_spin_μB": 0, "structure": "One Y lies 0.75 Å outwards and 0.42 Å sideways from a site of S, with 6 S at 2.79 (×2), 3.06, 3.09 and 3.50 (×2) Å and 5 Mo at 2.84, 3.12 (×2), 4.10 and 4.12 Å. Its moments are opposed (a broken-symmetry state), so this isn't a true gap between multiplets."}]}, {"charge": 0, "method": "HSE06", "net_spin_μB": 1, "structure": "One Y lies 0.64 Å outwards and 0.23 Å sideways from a site of S, with 3 Mo at 2.85 and 2.99 (×2) Å and 6 S at 2.91 (×2), 3.06 (×2) and 3.30 (×2) Å.", "largest_moments_μB": ["Mo 0.39", "Mo 0.39", "Y 0.16", "Mo -0.08"], "Bader_charges_e": ["Y +1.65"], "one_electron_levels_in_the_gap_eV": {"HSE06": ["0.49 (×2): up, filled, 58% on Mo, 26% on S, 16% on Y", "0.67: down, filled, 57% on Mo, 24% on S, 19% on Y", "1.69: down, empty, 57% on Mo, 25% on S, 18% on Y"], "r²SCAN+rVV10 with spin–orbit coupling": ["0.49: filled", "0.54: filled", "0.65: filled", "1.20: empty"]}, "nearest_atoms": ["Y 0.00 0.00 2.07", "Mo -0.24 -1.90 -0.22", "Mo -1.77 0.75 -0.22", "Mo 1.41 0.82 -0.27", "S 2.84 -0.10 1.43", "S 1.33 2.51 1.43", "S -1.69 2.48 1.45", "S 1.30 -2.70 1.45", "S -3.24 -0.14 1.44", "S -1.74 -2.73 1.44", "S -0.20 -0.11 -1.78"]}, {"charge": -1, "method": "HSE06", "net_spin_μB": 0, "structure": "One Y lies 0.57 Å outwards from a site of S, with 3 Mo at 2.89 Å and 6 S at 3.07 Å.", "Bader_charges_e": ["Y +1.57"], "one_electron_levels_in_the_gap_eV": {"HSE06": ["0.12: filled, 52% on Mo, 45% on S", "0.94 (×2): filled, 59% on Mo, 24% on S, 17% on Y"], "r²SCAN+rVV10 with spin–orbit coupling": ["0.01 (×2): filled", "0.12 (×2): filled", "0.95 (×4): filled"]}, "charge_correction_eV": 0.65, "nearest_atoms": ["Y 0.00 0.00 1.99", "Mo 0.00 -1.83 -0.24", "Mo 1.58 0.91 -0.24", "Mo -1.59 0.92 -0.24", "S 1.52 -2.62 1.44", "S 3.02 -0.01 1.44", "S 1.50 2.62 1.44", "S -1.52 -2.62 1.44", "S -1.51 2.62 1.44", "S -3.03 -0.01 1.43", "S 0.00 0.00 -1.76"]}], "run_times": ["r²SCAN+rVV10 single point in our DFT code (48 atoms): 16 s on 4 vCPUs (AMD EPYC).", "r²SCAN+rVV10 rough relaxations of the search, up to eight in turn, in our DFT code, 17 runs (48 atoms): 51 to 2,325 s each on 4 vCPUs (AMD EPYC, Intel Xeon).", "relaxations with a learned potential, and not DFT (48 atoms): 8 s on one shared H100.", "relaxations with the learned potential PET-MAD, and not DFT (48 atoms): 172 s on 16 vCPUs (AMD EPYC).", "r²SCAN+rVV10 single point in our DFT code, 6 runs (108 atoms): 25 to 84 s each on 16 vCPUs (AMD EPYC, Intel Xeon).", "r²SCAN+rVV10 relaxation in our DFT code, 8 runs (108 atoms): 59 to 196 s each on 16 vCPUs (AMD EPYC, Intel Xeon).", "HSE06 single point in our DFT code (108 atoms): 13 s on one H200.", "HSE06 relaxation in our DFT code, 12 runs (108 atoms): 14 to 34 s each on one H200.", "HSE06 search for a lower electronic state in our DFT code, 4 runs (108 atoms): 31 to 42 s each on one H200.", "r²SCAN+rVV10 search for a lower electronic state in our DFT code, 5 runs (108 atoms): 197 to 1,623 s each on 16 vCPUs (AMD EPYC, Intel Xeon).", "screened hybrid single point in our DFT code (108 atoms): 22 s on one H200.", "screened hybrid single point with a search for a lower electronic state in our DFT code, 4 runs (108 atoms): 39 to 68 s each on one H200.", "rev-vdW-DF2 single point in our DFT code (108 atoms): 21 s on 16 vCPUs (AMD EPYC).", "rev-vdW-DF2 relaxation with a search for a lower electronic state in our DFT code, 4 runs (108 atoms): 47 to 204 s each on 16 vCPUs (AMD EPYC, Intel Xeon).", "r²SCAN+rVV10 spin–orbit single point in our DFT code (108 atoms): 10 s on one H200.", "r²SCAN+rVV10 spin–orbit single point with a search for a lower electronic state in our DFT code, 4 runs (108 atoms): 15 to 32 s each on one H200.", "HSE06 search for a lower electronic state in our DFT code (108 atoms): 483 s on 32 vCPUs (AMD EPYC)."]}